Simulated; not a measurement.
{"formula": "Pd6AgBi2", "space_group": "C2/m", "property": "Bader charges", "method": {"name": "r²SCAN, with Bader's analysis of the density", "program": "our DFT code", "known_error": "In our tests on over 100 crystals, our DFT code's and VASP's mean charges of an element differed by 0.01 e in the median, and by about 0.3 e at most, in perchlorates, where our DFT code's match a calculation with all the electrons."}, "notes": ["A Bader charge is not an oxidation state: in a salt it's usually smaller, and in an alloy it also counts how the atoms share the space.", "Our own script averages the atoms' charges, and gives any maximum of the density on a bond between two like atoms of a non-metal or metalloid to those atoms.", "Electrons between the atoms, as in an electride, count as an atom's unless the density has a maximum there.", "The values leave out spin–orbit coupling."], "values": {"mean_charges_e": {"Pd": -0.21, "Ag": 0.07, "Bi": 0.6}, "mean_basin_volumes_Å3": {"Pd": 16.9, "Ag": 16.4, "Bi": 19.4}}, "structure": {"cell": {"a": 8.824, "b": 4.271, "c": 8.548, "beta": 103.63}, "sites": [["Pd", "4i", 0.0078, 0, 0.3354], ["Pd", "4i", 0.3397, 0, 0.1025], ["Pd", "4i", 0.3415, 0, 0.4425], ["Ag", "2a", 0, 0, 0], ["Bi", "4i", 0.3161, 0, 0.7584]], "relaxed_in": "r²SCAN", "starting_structure": "a calculated one from the Alexandria database"}, "ground_state": {"method": "r²SCAN", "program": "our DFT code", "energy_above_hull_meV_per_atom": 16, "magnetic_order": "none"}, "run_times": {"this_property": ["Our DFT code, r²SCAN single point with Bader charges (9 atoms, 576 k-points): 16 s on 16 vCPUs (AMD EPYC)."]}}